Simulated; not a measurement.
{"step": "CF2C(O)CHC(CF)O* → CC(O)CHC(CF2)O* + F*", "face": "Cu(111)", "about": "Part of a network of reactions for the thermal atomic layer deposition of Cu on itself. The slab was cut from the crystal at rev-vdW-DF2's lattice (a = 3.608 Å), and is 6.2 Å thick, with its lowest 50% of atoms held. In rev-vdW-DF2's tests of this slab with Cl, CO and an adatom, a finer k-mesh than the energies' moved an energy of adsorption by up to 0.02 eV (1.4%), a wider cell (where the site was the same) by 0.03 eV (2.2%), and more held layers by 0.04 eV (3.0%), where the percentages are of those energies' mean size.", "method": "Plane-wave PAW DFT in our DFT code. rev-vdW-DF2 made the structures and vibrations, from starts that learned potentials proposed, and r²SCAN+rVV10, optB88-vdW and RPBE are single points on those structures. optB88-vdW is close kin to rev-vdW-DF2, so their agreement shows little, and RPBE has no dispersion, so it binds large fragments too weakly. A star marks what is adsorbed. Each fragment is alone in its cell on a clean face, where a film that grows is crowded and rough. Energies are electronic, with no zero-point energy unless they say so. The slab is Cu100, with its lowest 50 atoms held, in a cell of 1.41 nm² by 22.5 Å, with a dipole correction. Its k-mesh is 2×2 shifted for structures and 3×3 shifted for energies, which are extrapolated from a Gaussian smearing of 0.2 eV. Each energy had a search for lower electronic states. rev-vdW-DF2's also tested for a magnet, and the other methods have spin only where it found one. Wavenumbers are with the slab held still, so by the reduced mass the stretch of a bond to one of its atoms is too low, by up to about half where that atom is much the lighter. Reactants and products are each at their lowest found, and apart, from runs that aren't among those timed here. Atoms count as bonded within 1.22 times the sum of their covalent radii plus 0.1 Å, and hollows of different stacking aren't told apart.", "search": "The learned potential PET-MAD began 18 scans and 40 guesses with the bonds half made, and refined the lowest, which it also tried at 24 other places. Another learned potential climbed from 32 copies of the lowest tops. DFT tried 4 of the lowest paths, and a lower one may exist. Moves between sites and conformers are taken to be faster than the step. One calculator jumped between all these structures, which is the likely cause of any warning on its trajectory's energy.", "known_errors": ["Against 15 barriers of small molecules on Ru, Rh, Ir and NiAl, derived from measurements (three are those of functionals that match molecular beams, one of them RPBE), the mean absolute error was 0.41 eV (46% of the mean size) in rev-vdW-DF2, 0.50 (55%) in r²SCAN+rVV10, 0.35 (39%) in optB88-vdW and 0.16 (18%) in RPBE. On average rev-vdW-DF2 put the 7 from the gas 0.56 eV (77%) too low, the 5 splittings on the surface 0.29 eV (31%) too low and the 3 recombinations 0.28 eV (22%) too high. In rev-vdW-DF2, 29 differences between them of over 0.2 eV (0.87 on average) were 58% off, and 86% had the right sign. So rev-vdW-DF2 missed our pass mark (0.2 eV and 25%, with differences under 50% off and 85% right in sign). RPBE met it. Trends between faces are barely tested. No measured case had a halogen, a precursor or a large ligand, or was on Mo or a silicide.", "A random 162 steps were searched again on PET-MAD alone, about three times as hard and from another seed. In rev-vdW-DF2 its top was over 0.1 eV lower (about 14% of a typical barrier) in 24, and that much higher in 11. Only 10 of the lower ones were converged saddles that lead to the products, and those were at most 0.5 eV lower.", "As a test of the program alone, VASP made r²SCAN+rVV10 single points on the same structures for 1099 steps of smaller fragments without spin. Its barriers differed from our DFT code's by a mean 0.004 eV (0.6% of their mean size), and by at most 0.03."], "outcome": "The top is a saddle that was converged on DFT's forces, with a negative curvature along its mode. DFT relaxations from its two sides gave the structures before and after it. Those could stop at 0.05 eV/Å, so either may be a shelf and no true minimum.", "top_above_the_reactants_eV": {"rev-vdW-DF2": 0.65, "r²SCAN+rVV10": 0.6, "optB88-vdW": 0.61, "RPBE": 0.65, "range": "0.05 eV, 8% of their mean size (0.05 eV without RPBE)"}, "reaction_energy_eV": {"rev-vdW-DF2": -0.28, "r²SCAN+rVV10": -0.49, "optB88-vdW": -0.3, "RPBE": -0.17, "range": "0.32 eV, 103% of their mean size (0.21 eV without RPBE)", "signs": "agree"}, "rates": {"about": "By transition-state theory, at kT/h over the highest in free energy of the top and the two sides, with no tunnelling, diffusion or count of equivalent paths. Where two fragments meet, a constant is per site, and is to be multiplied by both coverages. The adsorbate's atoms vibrate harmonically on a rigid slab, with imaginary modes and those under 50 cm⁻¹ raised to that, which understates the entropy of what is loosely bound.", "°C": [200, 300, 400], "forward": {"rev-vdW-DF2_zero_point_change_to_the_top_eV": -0.07, "rev-vdW-DF2_prefactor_over_the_top_at_300_°C_per_s": "2.6e+13", "log10_rate_constant_per_s": {"rev-vdW-DF2": [7.1, 8.3, 9.1], "r²SCAN+rVV10": [7.6, 8.7, 9.4], "optB88-vdW": [7.5, 8.6, 9.4], "RPBE": [7.1, 8.2, 9.1], "range": [0.5, 0.5, 0.3], "range_without_RPBE": [0.5, 0.4, 0.3]}}, "backward": {"rev-vdW-DF2_zero_point_change_to_the_top_eV": -0.02, "rev-vdW-DF2_prefactor_over_the_top_at_300_°C_per_s": "2.0e+13", "log10_rate_constant_per_s": {"rev-vdW-DF2": [3.6, 5.3, 6.6], "r²SCAN+rVV10": [1.8, 3.8, 5.3], "optB88-vdW": [3.8, 5.5, 6.7], "RPBE": [4.7, 6.2, 7.3], "range": [2.9, 2.4, 2.0], "range_without_RPBE": [2.0, 1.7, 1.4]}}}, "in_rev-vdW-DF2": {"apart": {"CF2C(O)CHC(CF)O*": "C to 2 Cu; C to 1 Cu (×2); O to 1 Cu", "CC(O)CHC(CF2)O*": "C to 3 Cu; C to 1 Cu (×3); O to 1 Cu", "F*": "F to 3 Cu"}, "along_the_path": {"before": {"eV_against_the_top_on_the_structures_mesh": -0.68, "parting_C3–F4_Å": 1.41, "bonded": "C to 2 Cu; C to 1 Cu (×2); O to 1 Cu"}, "top": {"eV_against_the_top_on_the_structures_mesh": 0.0, "parting_C3–F4_Å": 2.14, "bonded": "C to 3 Cu; F to 1 Cu; C to 1 Cu (×2); O to 1 Cu"}, "after": {"eV_against_the_top_on_the_structures_mesh": -0.87, "parting_C3–F4_Å": 3.27, "bonded": "C to 4 Cu; F to 3 Cu; C to 1 Cu (×2); O to 1 Cu"}}, "at_the_top": {"bonds_to_the_slab_Å": {"C3–Cu(s)": [1.9, 1.91, 2.33], "F4–Cu(s)": [1.9], "C5–Cu(s)": [2.12], "O8–Cu(s)": [1.99], "C9–Cu(s)": [2.04]}, "own_bonds_Å": {"O1–C2": 1.21, "C2–C3": 1.43, "C2–C5": 1.53, "C5–C7": 1.43, "C7–O8": 1.28, "C7–C9": 1.51, "C9–F10": 1.37, "C9–F11": 1.36}, "bader_charge_e": -1.69, "bader_charges_e": {"O1": -1.03, "C2": 1.04, "C3": -0.37, "F4": -0.61, "C5": -0.17, "C7": 0.79, "O8": -1.1, "C9": 0.97, "F10": -0.64, "F11": -0.63}, "work_function_eV": {"clean": 5.04, "with_it": 6.0}, "d_band_centre_of_the_bonded_atoms_when_clean_eV": -2.45, "largest_move_of_a_slab_atom_Å": 0.19, "wavenumbers_cm-1": "256i 40 48 52 61 140 162 166 174 200 257 266 311 383 422 428 454 498 551 570 658 686 788 833 891 1016 1038 1072 1111 1270 1386 1665 3056", "structure_Å": "O1 0.00 0.00 3.76; C2 0.34 -0.27 2.63; C3 -0.23 -0.05 1.33; F4 -1.86 1.21 1.89; C5 1.62 -1.03 2.28; H6 1.67 -2.05 2.69; C7 2.83 -0.28 2.19; O8 2.89 0.99 2.03; C9 4.14 -1.04 2.11; F10 4.09 -2.27 2.71; F11 5.17 -0.36 2.68; Cu(s) -1.10 -1.16 0.06; Cu(s) 1.47 -1.14 0.16; Cu(s) 0.30 1.21 -0.01; Cu(s) -2.38 1.17 0.06; Cu(s) 2.85 1.27 0.06; Cu(s) 4.15 -1.13 0.08"}}, "notes": ["Whatever has over nine atoms other than H is in a wider cell than the rest. Each energy is taken against its own cell's clean slab."], "run_times": ["a search for a fragment's poses with the learned potential PET-MAD (111 atoms): 894 s on 16 vCPUs (AMD EPYC).", "a search for a step's saddles with the learned potential PET-MAD (111 atoms): 1,280 s on 16 vCPUs (Intel Xeon).", "rev-vdW-DF2 search for a saddle and its ends in our DFT code, with the learned potential PET-MAD choosing the steps, 2 runs (111 atoms): 1,008 to 5,517 s each on 16 vCPUs (AMD EPYC, Intel Xeon).", "rev-vdW-DF2 relaxation of a slab in our DFT code (100 atoms): 52 s on 16 vCPUs (AMD EPYC).", "rev-vdW-DF2 single point on a slab in our DFT code, with a search for lower electronic states, 3 runs (100 to 111 atoms): 53 to 2,762 s each on 16 vCPUs (AMD EPYC, Intel Xeon).", "r²SCAN+rVV10 single point on a slab in our DFT code, with a search for lower electronic states, 2 runs (100 to 111 atoms): 388 to 447 s each on 16 vCPUs (Intel Xeon).", "optB88-vdW single point on a slab in our DFT code, with a search for lower electronic states, 2 runs (100 to 111 atoms): 138 to 194 s each on 16 vCPUs (Intel Xeon).", "RPBE single point on a slab in our DFT code, with a search for lower electronic states, 2 runs (100 to 111 atoms): 48 to 227 s each on 16 vCPUs (AMD EPYC, Intel Xeon).", "searches for saddles and their ends with a learned potential, and not DFT (111 atoms): 20 s on one shared H100.", "rev-vdW-DF2 force constants of an adsorbate by finite differences in our DFT code, 2 runs (111 atoms): 1,738 to 3,840 s each on 16 vCPUs (Intel Xeon)."]}